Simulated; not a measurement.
{"formula": "Sn", "space_group": "I4_1/amd", "property": "surface energy and work function", "of": {"face": "(1 0 1)", "termination": "Sn, with Sn at 0.70 Å beneath it as cut"}, "method": {"name": "r²SCAN on a slab", "program": "dft", "known_error": "In our r²SCAN tests, work functions were 0.2 eV too low on average and up to 0.7 (37 faces of 16 crystals), and five elements' mean surface energies within 21% of measurement; compounds' are untested."}, "notes": ["The surface stress is rough: in our test on one face of a metal, it went from 0.8 to 1.9 N/m with the mesh and the thickness.", "The cut breaks 15.3 Sn–Sn (3.05 to 3.19 Å) bonds per nm², for the two new faces together.", "The slab is bare and stoichiometric. A learned potential (PET-OMat) chose its cut and starting positions, from which r²SCAN relaxed it. A reconstruction may have been missed, and no other thickness was tried.", "The values leave out spin–orbit coupling.", "The remaining notes are on the crystal's structure and ground state.", "A real form can lie above another if it is made at high pressure or temperature. DFT can also misrank two forms, as r²SCAN puts rutile above anatase, and hcp Co above bcc.", "r²SCAN puts grey tin, the reference for Sn, about 0.1 eV per atom too far below white tin, the metal (against the real difference in Mehl et al., arXiv:2010.07168). So a metal's formation energy can be about 0.1 eV too high for each Sn atom, as our fit to measured intermetallics also finds, with a wide scatter. That changes its energy above the hull only where elemental Sn is a competing phase."], "caution": "The crystal's structure or ground state is in some doubt; see the notes after the results.", "structure": {"origin_choice": 2, "cell": {"a": 5.881, "c": 3.19}, "sites": [["Sn", "4a", 0, 0.75, 0.125]], "relaxed_in": "r²SCAN", "starting_structure": "a measured one from the Crystallography Open Database", "slab": {"atoms": 12, "thickness_A": 16.8, "surface_cell": {"a": 4.45, "b": 4.45, "gamma": 82.6}}}, "values": {"surface_energy_J_per_m2": 0.46, "work_function_eV": 4.19, "tensile_surface_stress_averaged_over_directions_N_per_m": -0.3, "outer_atoms_move_out_from_slab_middle_A": {"Sn": -0.26}}, "measured": ["The measured work function is 4.31 eV, at room temperature, by photoemission, on a polycrystalline film (Nazarzahdemoafi et al., arXiv:1510.08391, 2015).", "A measured value depends on the face, and on how clean and flat the surface was.", "Measured on Sn (I41/amd): mean surface energy 0.673 J/m² (at melting point, in vacuum, zero creep).", "Measured on Sn (I41/amd): mean surface energy 0.69 J/m².", "Measured on Sn (I41/amd): mean surface energy 0.685 J/m² (in Sn vapour, wire stretching).", "Measured on Sn (I41/amd): work function 4.43 eV (contact potential difference).", "Measured on Sn (I41/amd): work function 4.38 eV (clean surface in vacuum).", "Measured on Sn (β, I41/amd): work function 4.39 eV (photoelectric threshold)."], "ground_state": {"method": "r²SCAN", "program": "dft", "energy_above_hull_meV_per_atom": 126, "magnetic_order": "none"}, "notes_on_the_results": {"notes": ["The remaining notes are on the crystal's structure and ground state.", "Another structure of this formula, a measured one (COD 9008568) in space group Fd-3m, lies 126 meV per atom below the crystal."]}, "run_times": {"this_property": ["The learned potential PET-OMat, first guess at the structure, which DFT may not use (2 atoms): 9 s on 4 vCPUs (AMD EPYC).", "The learned potential PET-OMat, screening and relaxations of candidate slabs, 3 runs (at most 112 atoms): from 33 s (1 face) to 3.4 min (12 faces) on 16 vCPUs (AMD EPYC), summing to 4.5 min.", "r²SCAN relaxation in a fixed cell, 5 runs (cell with vacuum): from 40 s (10 atoms, 84 k-points, 4 steps) to 20 min (20 atoms, 48 k-points, 24 steps) on 16 vCPUs (Intel Xeon), summing to 25 min.", "r²SCAN single point, 4 runs (cell with vacuum): from 17 s (8 atoms, 221 k-points) to 46 s (20 atoms, 85 k-points) on 16 vCPUs, summing to 1.7 min.", "r²SCAN single point, 6 runs: from 23 s (4 atoms, 1,904 k-points) to 54 s (10 atoms, 170 k-points, cell with vacuum) on 4 vCPUs, summing to 4.5 min.", "Together these used 8.5 vCPU-hours.", "These runs were for 5 cuts of its faces together."]}}